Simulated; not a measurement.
{"formula": "Li2AgMnBr6", "space_group": "P1", "property": "relaxed structure and formation energy", "method": {"name": "r²SCAN+U+rVV10 (U = 1.7 eV on Mn)", "program": "dft", "known_error": "On oxides and halides with a U in our tests, it missed measured formation enthalpies by 0.03 eV per atom and volumes by 2% on average. Its competing phases and elements may have used any of our builds. Put on one zero, their energies agreed within 0.13 meV per atom in nine of ten, but about one magnetic run in fifty ended in another state."}, "notes": ["A learned potential took the relaxation's first steps, and DFT finished it. No distortion of lower symmetry was looked for, except any that an order of spins or orbitals brings, so the crystal may be unstable against one.", "The hull is built from a list of measured and predicted phases of these elements, in the same method. Most of those were relaxed by a learned potential and then loosely by DFT, which in a few left the potential's cell as it was.", "The energies of the metals with a U, and of O₂, F₂ and Cl₂, each have a shift that is fitted to measured formation enthalpies.", "The states at the Fermi level are averaged over about 0.1 eV.", "A label such as Li1 counts that element's sites, in the structure's order.", "The formation energy is relative to bcc Li, fcc Ag, Mn's fitted energy and solid Br₂.", "Our list of phases has no other structure of this formula, so none was compared.", "r²SCAN+U+rVV10 can choose the wrong magnetic order, or give one to a crystal that really has none."], "caution": "Some of these results are doubtful; see the notes after them.", "structure": {"cell": {"a": 6.675, "b": 6.822, "c": 7.226, "alpha": 63.83, "beta": 62.84, "gamma": 59.2}, "sites": [["Li", "1a", 0, 0, 0], ["Li", "1a", 0.4867, 0.4901, 0.5165], ["Ag", "1a", 0.1854, 0.1884, 0.4459], ["Mn", "1a", 0.683, 0.6822, 0.9552], ["Br", "1a", 0.0745, 0.7655, 0.7336], ["Br", "1a", 0.2865, 0.6074, 0.2086], ["Br", "1a", 0.4203, 0.0804, 0.7204], ["Br", "1a", 0.596, 0.9103, 0.2184], ["Br", "1a", 0.7726, 0.4174, 0.7245], ["Br", "1a", 0.9071, 0.2823, 0.2203]], "relaxed_in": "r²SCAN+U+rVV10 (U = 1.7 eV on Mn)", "before_relaxation": {"source": "a calculated one from the Alexandria database", "space_group": "P1", "cell": {"a": 6.706, "b": 6.818, "c": 7.225, "alpha": 65.62, "beta": 64.36, "gamma": 62.41}, "sites": [["Li", "1a", 0, 0, 0], ["Li", "1a", 0.4793, 0.4607, 0.5333], ["Ag", "1a", 0.1896, 0.1721, 0.4414], ["Mn", "1a", 0.6736, 0.6637, 0.9734], ["Br", "1a", 0.0393, 0.756, 0.7495], ["Br", "1a", 0.2931, 0.5968, 0.2082], ["Br", "1a", 0.3992, 0.0701, 0.7336], ["Br", "1a", 0.6087, 0.8771, 0.2155], ["Br", "1a", 0.7507, 0.4268, 0.7483], ["Br", "1a", 0.887, 0.2654, 0.2427]]}}, "values": {"formation_energy_eV_per_atom": -1.131, "energy_above_hull_meV_per_atom": 34, "band_gap_eV": 0.0, "states_at_fermi_level_per_eV_per_atom": 0.19, "unenhanced_sommerfeld_coefficient_mJ_per_K2_per_mol_of_atoms": 0.45, "density_g_per_cm3": 4.5, "volume_Å3_per_atom": 24.2, "magnetic_order": "ferromagnetic", "kind_of_order_is_decided_in_this_method": true, "net_moment_μB_per_formula_unit": 4.0, "dimensions_of_bonding": 3, "is_polar": true, "nearest_neighbours_Å": {"Mn–Br": 2.57, "Li–Br": 2.63, "Ag–Br": 2.67}, "neighbours": {"Li1 and Li2": "6 Br at 2.63 to 2.94 Å [LiBr₆ octahedron, uneven bonds, angles 80 to 99°]", "Ag": "6 Br at 2.67 to 2.95 Å [AgBr₆ octahedron, uneven bonds, angles 84 to 95°]", "Mn": "6 Br at 2.57 to 2.68 Å [MnBr₆ octahedron, angles 85 to 95°]", "Br1, Br2, Br3, Br4, Br5 and Br6": "1 Mn at 2.57 to 2.68 Å, 2 Li at 2.63 to 2.94 Å and 1 Ag at 2.67 to 2.95 Å"}, "shortest_distances_of_other_pairs_Å": {"Li–Ag": 3.43, "Li–Mn": 3.48}, "lowest_mixture_of_other_formulas": [{"formula": "Li2MnBr4", "space_group": "Cmmm", "share_of_atoms": 0.7, "formation_energy_eV_per_atom": -1.532, "structure_is_from": "the Materials Project"}, {"formula": "Ag3Br4", "space_group": "C2/m", "share_of_atoms": 0.233, "formation_energy_eV_per_atom": -0.397, "structure_is_by_analogy": true}, {"formula": "Br2", "share_of_atoms": 0.067}], "energy_above_that_mixture_meV_per_atom": 34}, "notes_on_the_results": {"notes": ["Through its 6 Br, Li1 shares a face with 1 Ag, edges with 3 Mn, and corners with 6 Li (Li–Br–Li 128 to 136°) and 3 Ag. Through its 6 Br, Li2 shares a face with 1 Mn, edges with 3 Ag, and corners with 6 Li (Li–Br–Li 128 to 136°) and 3 Mn. Through its 6 Br, Ag shares a face with 1 Li, edges with 3 Li, and corners with 3 Li and 6 Mn. Through its 6 Br, Mn shares a face with 1 Li, edges with 3 Li, and corners with 3 Li and 6 Ag.", "Occupations of the d shells' natural orbitals, out of 1 for each spin, with U = 1.7 eV on Mn: Mn, majority 1.00 × 3, 0.96, 0.94 and minority 0.13, 0.12, 0.03 × 3.", "The electrons with a U may settle in several states, and this is the lowest that a search found in this cell.", "It has no gap, as the valence and conduction bands overlap, by at least 0.42 eV.", "The crystal comes out as a metal with its U, which suits insulators: a U favours moments, and an order of charges or orbitals that would open a gap can be missed."]}, "run_times": {"relaxation_and_ground_state": ["The learned potential PET-OMat, first guess at the structure, which DFT may not use (10 atoms): 8 s on 4 vCPUs (Intel Xeon).", "r²SCAN+U+rVV10 single point, 35 runs (spin-polarised): from 9 s (10 atoms, 48 k-points) to 2.0 min (20 atoms, 192 k-points) on 16 vCPUs, summing to 19 min.", "r²SCAN+U+rVV10 single point, 2 runs (10 atoms, 3×3×3 k-mesh, spin-polarised, light settings): 11 to 12 s each on 4 vCPUs (AMD EPYC).", "r²SCAN+U+rVV10 search for the lowest filling of the orbitals, 3 runs (spin-polarised, light settings): from 17 s (10 atoms, 12 k-points) to 67 s (20 atoms, 8 k-points) on 4 vCPUs, summing to 1.7 min.", "r²SCAN+U+rVV10 relaxation, 8 runs (spin-polarised): from 36 s (20 atoms, 80 k-points, 2 steps) to 80 s (20 atoms, 80 k-points, 6 steps) on 16 vCPUs (Intel Xeon), summing to 8.4 min.", "r²SCAN+U+rVV10 single point with band energies, 4 runs (10 atoms, 384 k-points, spin-polarised): from 38 s (bands at 44 k-points) to 65 s (bands at 484 k-points) on 16 vCPUs (Intel Xeon), summing to 3.5 min.", "Together these used 8.3 vCPU-hours."]}}